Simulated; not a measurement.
{"property": "core-level binding energies and their shifts (XPS)", "molecule": "Mn(MeCp)(CO)3", "molecule_name": "tricarbonyl(methylcyclopentadienyl)manganese", "structure_from": "One conformer of a single free molecule, which r²SCAN+rVV10 in our DFT code relaxed from the learned potential OrbMol's. Some such vapours are largely dimers, and some of these compounds may never have been made.", "series": ["Core levels of compounds of Mn, as free molecules, changing the ligands"], "definition": "A binding energy is the energy that takes one electron out of that atom's core shell, with the other electrons relaxed and the nuclei held, as in the main line of an X-ray photoelectron spectrum (XPS). It counts from the vacuum level. A shift is this line less the other, so that a positive one is a higher binding energy. Its initial-state part is the change in the depth of the shell's Kohn–Sham level without a hole, and its final-state part is the rest, which is negative where the hole is better screened. Satellites, multiplets and vibrations are left out.", "method": "Plane-wave PAW DFT in VASP 6.6.1, in r²SCAN, HSE06, RPBE and PBEsol, all on that one structure, with a cutoff of 450 eV, real-space projectors, Gaussian smearing of 0.05 eV and a cube 17 Å wide, with the Coulomb kernel cut off. The PAW files are Mn_sv, C, H and O. Each energy is the difference of two self-consistent total energies, with and without the hole (ΔSCF). The hole is spherical and has no spin, and the rest of the core is frozen. The runs have no spin. The electron leaves the molecule. With a hole the bands' fillings are held, with few or no empty bands, so VASP's warnings of too few bands and of their order are expected. The energy is minimised until a step gains under 3 meV, or for at most 40 steps (twice, if those still gain over 30), in PBEsol from the ground state's orbitals, and then in each other functional from the last one's. That aims at the state which grows out of the ground state, though where the hole pulls an empty level down, electrons can drift into it. Charges are Bader's, from critic2, and count the hole's own. They're only a rough guide to a shift, since a hole makes its atom's basin swell, and the border between two atoms of one element moves easily.", "scale": "The calculation gives only differences, so each functional is made to match one measured line of each element, which no shift depends on: Mn 2p3/2 at 638.7 eV from the Fermi level in ferromagnetic MnP (as given by Grosvenor, 2008), with HSE06 made to match r²SCAN on Mn(MeCp)(CO)3 gas instead; C 1s at 290.84 eV in CH4 gas (as given by Wang and Chong, 2025); O 1s at 539.9 eV in H2O gas (as given by Ozaki et al., 2016). ", "known_errors": "Our lab check was on free molecules. r²SCAN missed 90 measured shifts between two gases or two atoms of one by 0.14 eV on average, or 7% of their mean size (HSE06 by 0.16 eV, RPBE by 0.21 eV and PBEsol by 0.17 eV), and by 0.8 at most, and had the right sign in 86 of the 86 of 0.2 eV or more. That met our own marks. It didn't cover all of this molecule's elements. A transition metal's own line in a compound is less sure: r²SCAN missed 6 measured shifts of Ti, Cr, Fe and Co between gases by 0.45 eV on average, or 18% (HSE06 by 0.30 eV). The scale of Mn is set in a metallic crystal, and carries over to other materials less well. On such scales r²SCAN's binding energies of gases were off from measurements by -0.1 to +0.1 eV for Sn, -1.2 to -0.3 eV for Ti, -1.1 to -0.3 eV for Cr, +0.3 to +0.4 eV for Fe and +0.2 to +0.9 eV for Co (at most 0.3%), and no other element was tested. A distance between such a line and another element's has that error too, and shifts between like compounds should be surer. On the molecules by which we chose the PAW files, r²SCAN's shifts differed on average from those of all-electron PySCF, whose whole core relaxes, by 0.05 eV for C (1%; 10 molecules; 0.03 eV in the final-state part alone) and 0.03 eV for O (2%; 8 molecules; 0.05 eV in the final-state part alone). No all-electron calculation has tested the frozen core of Mn. A line also depends on its structure: bonds 0.02 Å shorter moved one molecule's Hf 4f by 0.22 eV.", "lines": [{"line": "Mn 2p3/2", "atom": "Mn1", "which_is": "Mn bonded to 8 C", "atoms_like_it_with_itself": 1, "bond_lengths_ang": {"C": "1.77 to 2.16"}, "binding_energy_eV": {"r²SCAN": 646.05, "HSE06": 646.05, "RPBE": 646.06, "PBEsol": 646.18}, "in_r²SCAN": {"bader_charge_without_and_with_the_hole_e": [0.97, 0.81]}}, {"line": "C 1s", "atom": "C2", "which_is": "C bonded to H, 2 C and Mn", "atoms_like_it_with_itself": 2, "bond_lengths_ang": {"H": [1.08], "C": [1.42, 1.43], "Mn": [2.14]}, "binding_energy_eV": {"r²SCAN": 290.73, "HSE06": 290.7, "RPBE": 290.65, "PBEsol": 290.87}, "shifts": [{"from": "free CH4's C bonded to 4 H", "eV": {"r²SCAN": -0.11, "HSE06": -0.14, "RPBE": -0.19, "PBEsol": 0.03}, "initial-state_part_in_r²SCAN_eV": 1.59, "final-state_part_in_r²SCAN_eV": -1.7}], "in_r²SCAN": {"bader_charge_without_and_with_the_hole_e": [-0.14, -1.27]}}, {"line": "C 1s", "atom": "C3", "which_is": "C bonded to 3 C and Mn", "atoms_like_it_with_itself": 1, "bond_lengths_ang": {"C": [1.42, 1.42, 1.49], "Mn": [2.16]}, "binding_energy_eV": {"r²SCAN": 291.28, "HSE06": 291.28, "RPBE": 291.18, "PBEsol": 291.43}, "shifts": [{"from": "free CH4's C bonded to 4 H", "eV": {"r²SCAN": 0.44, "HSE06": 0.44, "RPBE": 0.34, "PBEsol": 0.59}, "initial-state_part_in_r²SCAN_eV": 2.09, "final-state_part_in_r²SCAN_eV": -1.65}], "in_r²SCAN": {"bader_charge_without_and_with_the_hole_e": [-0.17, -1.23]}}, {"line": "C 1s", "atom": "C4", "which_is": "C bonded to 3 H and C", "atoms_like_it_with_itself": 1, "bond_lengths_ang": {"H": [1.09, 1.09, 1.09], "C": [1.49]}, "binding_energy_eV": {"r²SCAN": 291.19, "HSE06": 291.16, "RPBE": 291.11, "PBEsol": 291.19}, "shifts": [{"from": "free CH4's C bonded to 4 H", "eV": {"r²SCAN": 0.35, "HSE06": 0.32, "RPBE": 0.27, "PBEsol": 0.35}, "initial-state_part_in_r²SCAN_eV": 1.1, "final-state_part_in_r²SCAN_eV": -0.75}], "in_r²SCAN": {"bader_charge_without_and_with_the_hole_e": [0.07, -1.12]}}, {"line": "C 1s", "atom": "C5", "which_is": "C bonded to H, 2 C and Mn", "atoms_like_it_with_itself": 2, "bond_lengths_ang": {"H": [1.08], "C": [1.41, 1.43], "Mn": [2.14]}, "binding_energy_eV": {"r²SCAN": 290.98, "HSE06": 290.96, "RPBE": 290.89, "PBEsol": 291.11}, "shifts": [{"from": "free CH4's C bonded to 4 H", "eV": {"r²SCAN": 0.13, "HSE06": 0.12, "RPBE": 0.05, "PBEsol": 0.27}, "initial-state_part_in_r²SCAN_eV": 1.76, "final-state_part_in_r²SCAN_eV": -1.63}], "in_r²SCAN": {"bader_charge_without_and_with_the_hole_e": [-0.13, -1.22]}}, {"line": "C 1s", "atom": "C6", "which_is": "C bonded to O and Mn", "atoms_like_it_with_itself": 3, "bond_lengths_ang": {"O": [1.15], "Mn": [1.77]}, "binding_energy_eV": {"r²SCAN": 292.56, "HSE06": 293.02, "RPBE": 292.24, "PBEsol": 292.55}, "shifts": [{"from": "free CH4's C bonded to 4 H", "eV": {"r²SCAN": 1.72, "HSE06": 2.18, "RPBE": 1.4, "PBEsol": 1.71}, "initial-state_part_in_r²SCAN_eV": 3.22, "final-state_part_in_r²SCAN_eV": -1.5}], "in_r²SCAN": {"bader_charge_without_and_with_the_hole_e": [0.91, 0.35]}}, {"line": "O 1s", "atom": "O7", "which_is": "O bonded to C", "atoms_like_it_with_itself": 3, "bond_lengths_ang": {"C": [1.15]}, "binding_energy_eV": {"r²SCAN": 538.77, "HSE06": 538.85, "RPBE": 538.56, "PBEsol": 538.76}, "shifts": [{"from": "free H2O's O bonded to 2 H", "eV": {"r²SCAN": -1.13, "HSE06": -1.05, "RPBE": -1.34, "PBEsol": -1.14}, "initial-state_part_in_r²SCAN_eV": 1.41, "final-state_part_in_r²SCAN_eV": -2.54}], "in_r²SCAN": {"bader_charge_without_and_with_the_hole_e": [-1.17, -0.68]}}], "agreement_of_the_functionals": {"shifts_whose_sign_they_agree_on": 4, "shifts_whose_sign_they_disagree_on": 0, "other_shifts_within_0.1_eV_of_zero_in_one_or_more": 2, "their_mean_span": "0.31 eV, or 48% of the shifts' mean size"}, "structure": {"about": "In Å. The atoms with lines are numbered.", "atoms": ["Mn1 0.00 0.00 0.00", "C2 -0.48 2.05 0.41", "C3 0.59 1.65 1.26", "C4 0.60 1.71 2.75", "C5 1.28 1.43 -0.93", "C6 -1.51 -0.48 -0.81", "O7 -2.49 -0.75 -1.34", "C 1.68 1.26 0.43", "C -0.04 1.92 -0.94", "H 2.64 0.90 0.78", "H 0.95 2.68 3.09", "H -0.40 1.55 3.16", "H 1.26 0.95 3.17", "H -1.44 2.39 0.74", "H -0.63 2.13 -1.82", "H 1.89 1.21 -1.80", "C -0.40 -0.93 1.46", "O -0.65 -1.50 2.42", "C 0.90 -1.36 -0.71", "O 1.52 -2.21 -1.17"]}, "run_times": ["the ground state of a molecule in VASP, in PBEsol and then RPBE and then r²SCAN and then HSE06 (20 atoms): 327 s on 16 vCPUs (AMD EPYC).", "a core hole of a molecule in VASP, in PBEsol and then RPBE and then r²SCAN and then HSE06, 7 runs (20 atoms): 233 to 403 s each on 16 vCPUs (AMD EPYC, Intel Xeon)."]}